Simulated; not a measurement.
{"formula": "SrNiSi2", "space_group": "R-3m", "property": "Bader charges", "method": {"name": "r²SCAN, with Bader's analysis of the density", "program": "our DFT code", "known_error": "In our tests on over 100 crystals, our DFT code's and VASP's mean charges of an element differed by 0.01 e in the median, and by about 0.3 e at most, in perchlorates, where our DFT code's match a calculation with all the electrons."}, "notes": ["A Bader charge is not an oxidation state: in a salt it's usually smaller, and in an alloy it also counts how the atoms share the space.", "Our own script averages the atoms' charges, and gives any maximum of the density on a bond between two like atoms of a non-metal or metalloid to those atoms.", "Electrons between the atoms, as in an electride, count as an atom's unless the density has a maximum there."], "structure": {"cell": {"a": 3.909, "c": 17.166}, "sites": [["Sr", "3a", 0, 0, 0], ["Ni", "3b", 0, 0, 0.5], ["Si", "6c", 0, 0, 0.2039]], "relaxed_in": "r²SCAN", "starting_structure": "a calculated one from the Alexandria database"}, "values": {"mean_charges_e": {"Sr": 1.31, "Ni": -0.73, "Si": -0.29}, "mean_basin_volumes_Å3": {"Sr": 19.4, "Ni": 16.2, "Si": 20.1}}, "ground_state": {"method": "r²SCAN", "program": "our DFT code", "energy_above_hull_meV_per_atom": 0, "magnetic_order": "none"}, "run_times": {"this_property": ["Our DFT code, r²SCAN single point with Bader charges (4 atoms, 2,916 k-points): 18 s on 4 vCPUs (AMD EPYC)."]}}